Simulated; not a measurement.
{"formula": "Tl3Cr2SbSe6", "space_group": "C2/m", "property": "electric field gradients and quadrupole couplings", "method": {"name": "r²SCAN+rVV10", "program": "dft", "known_error": "In our tests on 74 crystals, none a known magnet or with a U, 83 quadrupole couplings lay typically 10% from the measured ones, but small ones can be far off, and in four salts with nearly degenerate d orbitals Fe's Mössbauer splittings were mostly 1.6 to 3 times too large."}, "notes": ["The gradients are for atoms at rest. Vzz is the tensor's principal value of largest size. A coupling is the size of eQVzz/h, for the isotope's tabulated quadrupole moment Q (Stone, IAEA, INDC(NDS)-0833, 2021). A site's number counts its element's sites in the structure's order.", "Spin–orbit coupling is left out, which can move the gradients at and beside Tl and Sb. In our tests it moved some heavy elements' by next to nothing, and Bi's in Bi₂Se₃ by over half.", "We haven't compared a gradient at Tl1 and Tl2 with measurement, so the known error doesn't cover it.", "The gradients are those of the magnetic state, whose order, uneven filling of the orbitals or slight distortion can give a site a gradient or an asymmetry that the structure's symmetry forbids. Where it makes a site's atoms differ, the largest is given. An NQR line leaves out the hyperfine field of that order, which would split it.", "The remaining notes are on the crystal's structure and ground state.", "Without a U, r²SCAN+rVV10 can turn an insulating sulfide or selenide with moments into a metal, as r²SCAN did GaV₄S₈ in our tests, though most such metals had no gap in HSE06 either.", "r²SCAN+rVV10 can give a metal moments that are too large, or that the real one lacks, and can choose the wrong order."], "values": {"sites": {"Tl1": {"Vzz_1e21_V_per_m2": -14.5, "asymmetry": 0.43}, "Tl2": {"Vzz_1e21_V_per_m2": -10.1, "asymmetry": 0.72}, "Cr": {"Vzz_1e21_V_per_m2": 0.44, "asymmetry": 0.53, "isotope": "53Cr", "quadrupole_coupling_size_MHz": 1.59, "highest_NQR_line_MHz": 0.831}, "Sb": {"Vzz_1e21_V_per_m2": -1.67, "asymmetry": 0.42, "Vzz_axis": "towards a neighbouring Se", "isotope": "121Sb", "quadrupole_coupling_size_MHz": 22.0, "highest_NQR_line_MHz": 6.39}, "Se1": {"Vzz_1e21_V_per_m2": 7.81, "asymmetry": 0.1}, "Se2": {"Vzz_1e21_V_per_m2": 7.93, "asymmetry": 0.14}}}, "structure": {"cell": {"a": 6.713, "b": 11.589, "c": 7.929, "beta": 106.4}, "sites": [["Tl", "2a", 0, 0, 0], ["Tl", "4g", 0, 0.344, 0], ["Cr", "4h", 0, 0.1669, 0.5], ["Sb", "2d", 0, 0.5, 0.5], ["Se", "4i", 0.2011, 0, 0.6845], ["Se", "8j", 0.244, 0.3199, 0.6913]], "relaxed_in": "r²SCAN+rVV10", "starting_structure": "a calculated one from the Alexandria database"}, "ground_state": {"method": "r²SCAN+rVV10", "program": "dft", "energy_above_hull_meV_per_atom": 20, "magnetic_order": "ferromagnetic"}, "notes_on_the_results": {"notes": ["By Löwdin's projections, Sb's p orbital along the axis of Vzz holds 0.81 electrons, and the two across it 0.81 each on average. These counts move charge from anions to cations, so they compare only between sites with like neighbours, and to about 0.03 electron. In our tests an imbalance of under 0.2 electron followed the gradient poorly.", "At Tl1, Tl2, Cr, Se1 and Se2, a coarser mesh of k-points may change the gradient by up to a quarter, or by 0.04 × 10²¹ V/m² where it is small."]}, "run_times": {"this_property": ["r²SCAN+rVV10 single point with electric field gradients, 2 runs (12 atoms, spin-polarised): 97 s (360 k-points) and 2.4 min (648 k-points) on 16 vCPUs (Intel Xeon).", "r²SCAN+rVV10 single point (12 atoms, 384 k-points, spin-polarised): 70 s on 16 vCPUs (Intel Xeon).", "Together these used 83 vCPU-minutes."]}}